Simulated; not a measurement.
{"material": "amorphous SiO₂/largely crystalline HfO₂ with an oxide layer of 50% P and 50% Tc", "family": "dipole layers between amorphous silica and largely crystalline hafnia", "design": {"dopant": "P", "codopant": "Tc", "share": 50}, "added_cations_1e14_per_cm2": {"P": 3.63, "Tc": 3.63}, "method": "Learned potentials made this structure. NEP89 quenched the two films, and PET-MAD relaxed them, and then, with every mass set to 25 u, melted the middle of the stack at 5000 K, held it at 3200 K for 4.5 ps, cooled it to 1400 K in 9 ps and then to 100 K, and relaxed it. r²SCAN at 500 eV (PAW, Γ point, dipole correction) then relaxed it for up to 12 steps, towards 0.12 eV/Å. Atoms tagged 0 stayed where the potentials put them, and those tagged 2 moved as one body. The undoped stacks' and crystalline oxides' values were calculated beforehand in the DFT code, with the same PAW files. A threshold shift is the vacuum step of a blank, which is the same stack with a layer of HfO₂, less this stack's. In trials with P alone, no chain of bonds joined the silica to the hafnia in 3 of 16 cells. The shift of such a cell is that of two separate faces with the oxide between them, and not of a bonded gate stack. In trials with Tc alone, no chain of bonds joined the silica to the hafnia in 8 of 11 cells. The shift of such a cell is that of two separate faces with the oxide between them, and not of a bonded gate stack.", "check_against_measurements": "This method missed its check: for six elements, differences between mean shifts were 0.32 V off, where 0.25 was allowed and predicting no change gives 0.44. That supports a large change's direction, and not its size. The other quantities are unchecked. No measured shift was compared for P. No measured shift was compared for Tc.", "limits": "There is no silicon channel, gate metal or fixed charge, and the layer was put at the interface by hand. The potentials have no explicit long-range electrostatics. PET-MAD's energies favour large dipoles more than r²SCAN's do, so it probably exaggerates differences between layers. The slab's free faces can set its gap. The melt's height is fixed by an assumed volume for each oxide, which the added thickness mostly repeats.", "note": "This is one small glass. Its step scatters from glass to glass by 0.6 to 1.2 V, depending on the layer, so only the mean of many is a prediction. A state's shares are as the DFT code divides it among the atoms, and another division would give other shares.", "zero_of_the_shifts": "The blank only adds HfO₂ to HfO₂, which should shift nothing, yet its vacuum step lies 0.26 ± 0.05 V from that of the stack with no layer, for an unknown cause. So the zero of these shifts is unsure by about that much, and those from the blank were mostly more negative than the measured ones.", "r2SCAN": {"vacuum_step_hafnia_less_silica_eV": -1.564, "slab_gap_eV": 1.712, "highest_filled_state_shares": {"O": 0.94, "Si": 0.0, "Hf": 0.06, "P": 0.0, "Tc": 0.0}, "lowest_empty_state_shares": {"O": 0.47, "Si": 0.01, "Hf": 0.02, "P": 0.0, "Tc": 0.49}, "threshold_shift_V": 0.588, "largest_force_left_eV_per_angstrom": 0.153, "dopants": {"P": {"effective_coordination_number": 3.98, "oxygen_bond_angstrom": 1.541, "share_of_its_oxygens_on_Si": 0.12, "share_of_its_oxygens_on_Hf": 0.88}, "Tc": {"effective_coordination_number": 4.13, "oxygen_bond_angstrom": 1.739, "share_of_its_oxygens_on_Si": 0.22, "share_of_its_oxygens_on_Hf": 0.44}}, "Si_O_Si_bridges": 45, "oxygens_on_one_Si": 6, "O_O_bonds": 0}, "structure_from_the_learned_potentials": {"cell_angstrom": [10.5, 10.5, 32.0], "elements": "O O O O O O Si O Si Si Si O O O O O Si Si Si O O O O O O Si Si Si O O O Si O O O O Si O O O O Si O O O O Si Si O O Si Si O O Si O O O O O Si Si Si Si O O O Si O O O Si O O Hf O O Hf O Hf O O O Hf O Hf O O O O Hf O Hf Hf Hf Hf O O O O O O Hf O O O Hf O Hf O O O O Hf O O Hf Hf O O O Hf O O Hf O Hf O O O Hf Hf O O O Hf Hf O O O O Hf O O O O O O O P O O P O O Tc O Tc O O O O O O O P O O P O Tc O O O O Tc", "tags": "10111001101101000101001001100010000101111001000010001111001111100101010121112212222122111221211121121122211112112222121221122112211122122111222111111111111111111111111111111111", "positions_angstrom": [[7.79, 2.635, 10.052], [5.072, 6.774, 6.761], [5.774, 5.873, 10.08], [7.969, 4.352, 11.986], [1.378, 8.17, 12.071], [7.881, 7.636, 6.424], [1.552, 8.604, 6.767], [5.819, 8.368, 11.051], [4.206, 5.523, 10.086], [4.148, 9.952, 6.599], [8.284, 0.06, 11.952], [3.147, 6.802, 14.017], [2.979, 3.093, 6.669], [3.488, 2.085, 12.489], [3.766, 5.393, 8.491], [9.77, 1.144, 8.856], [4.413, 2.364, 6.9], [5.707, 8.985, 12.555], [8.202, 1.289, 9.26], [4.001, 4.211, 11.024], [1.189, 4.68, 8.25], [5.832, 3.13, 6.592], [1.843, 0.145, 12.424], [2.469, 7.542, 7.631], [9.342, 5.638, 5.703], [1.922, 6.838, 11.338], [3.389, 0.53, 12.111], [9.357, 4.074, 6.15], [6.7, 7.83, 8.616], [0.802, 9.751, 7.63], [1.115, 6.721, 9.968], [0.252, 5.694, 9.111], [4.373, 0.968, 6.052], [9.897, 6.681, 8.111], [2.63, 5.498, 6.168], [8.005, 6.851, 10.755], [3.447, 0.871, 9.053], [8.29, 1.637, 12.391], [0.691, 9.829, 10.175], [5.945, 2.746, 11.994], [9.461, 6.255, 12.745], [7.42, 2.819, 6.872], [1.883, 1.278, 8.87], [4.475, 4.044, 13.808], [0.444, 3.66, 6.062], [4.423, 2.023, 8.488], [1.805, 4.212, 6.794], [0.62, 0.262, 8.869], [7.128, 9.767, 12.751], [3.784, 10.035, 8.192], [9.432, 7.019, 6.571], [6.34, 7.835, 7.038], [4.472, 10.03, 12.779], [9.8, 5.006, 10.249], [6.571, 7.279, 10.13], [0.578, 6.431, 14.566], [8.34, 2.939, 5.464], [7.462, 1.465, 7.805], [3.461, 6.765, 10.841], [3.751, 0.445, 10.547], [4.481, 3.342, 12.335], [8.797, 5.592, 11.388], [1.922, 5.724, 13.932], [3.541, 6.37, 7.216], [8.438, 3.956, 7.548], [7.935, 0.06, 10.319], [2.795, 9.296, 5.894], [7.503, 2.85, 11.635], [5.598, 9.187, 6.474], [9.738, 9.901, 12.294], [0.24, 7.899, 6.027], [0.756, 9.639, 11.77], [7.75, 3.076, 24.518], [2.53, 3.177, 20.41], [9.768, 4.803, 21.053], [0.914, 5.524, 21.878], [7.749, 10.077, 24.519], [3.911, 1.322, 25.015], [10.468, 4.588, 19.221], [1.246, 6.571, 26.11], [7.793, 1.324, 26.475], [10.278, 6.573, 24.716], [10.277, 3.073, 24.718], [7.153, 3.273, 22.546], [2.54, 4.822, 26.486], [1.246, 3.071, 26.111], [1.295, 8.554, 21.886], [2.623, 3.323, 17.058], [6.57, 1.405, 22.548], [7.793, 4.823, 26.473], [6.5, 3.07, 26.105], [3.624, 8.336, 22.893], [9.163, 4.822, 25.003], [1.588, 3.587, 18.771], [2.507, 6.584, 22.38], [7.213, 9.978, 22.406], [0.1, 1.322, 26.531], [8.767, 4.69, 22.885], [0.444, 7.704, 19.439], [5.354, 1.321, 26.536], [7.935, 1.795, 18.464], [2.14, 5.645, 18.273], [1.246, 10.07, 26.111], [0.099, 4.823, 26.532], [2.5, 6.575, 24.529], [6.127, 4.933, 22.636], [6.612, 3.393, 19.012], [7.438, 4.61, 17.756], [2.562, 2.958, 22.365], [10.276, 10.071, 24.72], [1.207, 1.136, 22.497], [10.381, 2.726, 21.276], [5.024, 10.071, 24.723], [6.5, 6.57, 26.104], [2.541, 1.325, 26.488], [5.353, 8.32, 26.536], [2.712, 9.997, 22.296], [9.163, 1.322, 25.003], [7.744, 3.689, 20.596], [2.498, 3.076, 24.528], [7.751, 6.575, 24.518], [7.268, 6.568, 22.461], [3.619, 6.398, 20.705], [2.541, 8.324, 26.485], [3.912, 8.321, 25.014], [9.01, 8.547, 22.868], [6.496, 8.454, 19.225], [5.353, 4.821, 26.536], [7.792, 8.323, 26.473], [5.152, 3.391, 16.351], [9.847, 8.507, 21.091], [7.93, 6.152, 16.578], [0.099, 8.32, 26.533], [5.024, 3.071, 24.723], [7.542, 7.684, 17.813], [6.5, 10.07, 26.105], [9.164, 8.321, 25.003], [9.142, 1.193, 22.807], [3.668, 1.388, 22.846], [6.388, 8.266, 22.888], [5.025, 6.57, 24.722], [3.911, 4.821, 25.015], [2.498, 10.078, 24.529], [3.366, 4.75, 22.883], [5.12, 4.741, 19.53], [3.376, 0.112, 20.378], [1.662, 5.575, 12.339], [2.125, 4.348, 14.726], [8.862, 6.631, 21.033], [4.876, 6.216, 19.858], [5.604, 9.991, 21.042], [4.86, 7.171, 18.674], [4.86, 0.311, 19.947], [10.175, 0.157, 20.8], [6.147, 6.814, 20.6], [9.414, 1.182, 17.725], [5.478, 7.803, 13.632], [4.654, 6.959, 15.172], [3.912, 5.692, 16.092], [4.458, 8.311, 16.109], [6.278, 6.26, 15.471], [8.815, 7.432, 14.969], [5.28, 10.018, 18.671], [9.329, 1.463, 16.085], [5.284, 1.776, 19.744], [10.312, 1.292, 21.805], [8.979, 5.037, 14.996], [1.655, 8.006, 16.988], [9.54, 6.28, 14.305], [3.443, 1.84, 15.049], [0.941, 6.882, 17.986], [7.955, 9.191, 20.516], [9.499, 10.021, 17.958], [10.029, 6.308, 17.2], [0.393, 1.946, 18.338], [3.65, 3.414, 15.544]]}, "structure_after_r2SCAN": {"cell_angstrom": [10.5, 10.5, 32.0], "elements": "O O O O O O Si O Si Si Si O O O O O Si Si Si O O O O O O Si Si Si O O O Si O O O O Si O O O O Si O O O O Si Si O O Si Si O O Si O O O O O Si Si Si Si O O O Si O O O Si O O Hf O O Hf O Hf O O O Hf O Hf O O O O Hf O Hf Hf Hf Hf O O O O O O Hf O O O Hf O Hf O O O O Hf O O Hf Hf O O O Hf O O Hf O Hf O O O Hf Hf O O O Hf Hf O O O O Hf O O O O O O O P O O P O O Tc O Tc O O O O O O O P O O P O Tc O O O O Tc", "tags": "10111001101101000101001001100010000101111001000010001111001111100101010121112212222122111221211121121122211112112222121221122112211122122111222111111111111111111111111111111111", "positions_angstrom": [[7.826, 2.654, 10.037], [5.072, 6.774, 6.761], [5.784, 5.925, 10.111], [7.972, 4.39, 11.987], [1.404, 8.202, 12.062], [7.881, 7.636, 6.424], [1.552, 8.604, 6.767], [5.859, 8.526, 10.927], [4.221, 5.56, 10.08], [4.148, 9.952, 6.599], [8.339, 0.109, 11.957], [3.206, 6.953, 13.928], [2.979, 3.093, 6.669], [3.544, 2.164, 12.592], [3.766, 5.393, 8.491], [9.77, 1.144, 8.856], [4.413, 2.364, 6.9], [5.749, 9.1, 12.438], [8.202, 1.289, 9.26], [4.043, 4.26, 11.049], [1.189, 4.68, 8.25], [5.832, 3.13, 6.592], [1.885, 0.197, 12.427], [2.469, 7.542, 7.631], [9.342, 5.638, 5.703], [1.946, 6.871, 11.32], [3.421, 0.623, 12.133], [9.357, 4.074, 6.15], [6.7, 7.83, 8.616], [0.802, 9.751, 7.63], [1.098, 6.721, 9.981], [0.252, 5.694, 9.111], [4.373, 0.968, 6.052], [9.897, 6.681, 8.111], [2.63, 5.498, 6.168], [8.003, 6.898, 10.806], [3.447, 0.871, 9.053], [8.347, 1.689, 12.383], [0.722, 9.846, 10.182], [5.982, 2.726, 11.939], [9.614, 6.226, 12.672], [7.42, 2.819, 6.872], [1.883, 1.278, 8.87], [4.763, 4.153, 13.783], [0.444, 3.66, 6.062], [4.423, 2.023, 8.488], [1.805, 4.212, 6.794], [0.62, 0.262, 8.869], [7.168, 9.828, 12.75], [3.784, 10.035, 8.192], [9.432, 7.019, 6.571], [6.34, 7.835, 7.038], [4.528, 10.122, 12.765], [9.773, 5.006, 10.218], [6.588, 7.325, 10.132], [0.719, 6.442, 14.525], [8.34, 2.939, 5.464], [7.462, 1.465, 7.805], [3.473, 6.827, 10.783], [3.767, 0.548, 10.568], [4.567, 3.389, 12.332], [8.816, 5.617, 11.376], [2.081, 5.78, 13.894], [3.541, 6.37, 7.216], [8.438, 3.956, 7.548], [7.955, 0.08, 10.337], [2.795, 9.296, 5.894], [7.545, 2.882, 11.615], [5.598, 9.187, 6.474], [9.788, 9.958, 12.302], [0.24, 7.899, 6.027], [0.8, 9.68, 11.776], [7.895, 3.845, 24.192], [2.605, 3.936, 20.122], [9.904, 5.562, 20.714], [1.048, 6.223, 21.605], [7.895, 10.846, 24.192], [4.056, 2.092, 24.689], [10.715, 5.508, 18.899], [1.391, 7.341, 25.784], [7.939, 2.094, 26.149], [10.423, 7.343, 24.39], [10.422, 3.842, 24.392], [7.313, 4.002, 22.192], [2.686, 5.591, 26.16], [1.392, 3.841, 25.784], [1.406, 9.296, 21.654], [3.028, 3.75, 17.019], [6.682, 2.146, 22.255], [7.938, 5.593, 26.147], [6.646, 3.84, 25.778], [3.76, 9.118, 22.558], [9.309, 5.592, 24.676], [1.735, 4.335, 18.47], [2.626, 7.349, 22.063], [7.35, 10.735, 22.09], [0.245, 2.091, 26.205], [8.919, 5.443, 22.543], [0.771, 8.317, 19.32], [5.499, 2.09, 26.21], [8.028, 2.599, 17.973], [2.37, 6.297, 17.825], [1.392, 10.84, 25.785], [0.244, 5.592, 26.206], [2.645, 7.344, 24.203], [6.281, 5.663, 22.335], [6.676, 4.175, 18.617], [7.646, 5.514, 17.639], [2.758, 3.737, 22.069], [10.421, 10.841, 24.393], [1.325, 2.011, 22.157], [10.399, 3.448, 20.776], [5.17, 10.841, 24.397], [6.645, 7.34, 25.778], [2.686, 2.094, 26.161], [5.498, 9.09, 26.21], [2.807, 10.754, 22.002], [9.309, 2.092, 24.677], [7.83, 4.402, 20.244], [2.644, 3.846, 24.201], [7.896, 7.345, 24.191], [7.397, 7.304, 22.139], [3.723, 7.19, 20.364], [2.686, 9.093, 26.158], [4.058, 9.091, 24.687], [9.159, 9.31, 22.554], [6.6, 9.283, 18.956], [5.498, 5.591, 26.209], [7.938, 9.092, 26.146], [5.573, 3.777, 16.509], [9.984, 9.246, 20.791], [8.152, 6.996, 16.453], [0.244, 9.09, 26.206], [5.17, 3.841, 24.397], [7.754, 8.592, 17.59], [6.646, 10.84, 25.779], [9.309, 9.091, 24.676], [9.278, 1.986, 22.452], [3.806, 2.14, 22.537], [6.534, 9.021, 22.558], [5.17, 7.34, 24.395], [4.056, 5.591, 24.688], [2.644, 10.847, 24.202], [3.534, 5.539, 22.561], [5.214, 5.527, 19.21], [3.505, 0.857, 20.094], [1.768, 5.59, 12.313], [2.445, 4.459, 14.713], [8.99, 7.381, 20.704], [5.002, 7.001, 19.545], [5.781, 10.747, 20.65], [5.009, 7.962, 18.364], [4.968, 1.082, 19.614], [10.374, 0.875, 20.497], [6.264, 7.582, 20.303], [9.503, 2.005, 17.229], [5.499, 7.78, 13.335], [4.743, 7.308, 15.001], [4.243, 5.94, 15.942], [4.307, 8.71, 15.761], [6.448, 7.078, 15.488], [9.105, 7.803, 14.623], [5.348, 10.805, 18.32], [9.408, 2.213, 15.58], [5.38, 2.544, 19.448], [10.439, 2.073, 21.431], [8.992, 5.431, 15.073], [1.883, 8.824, 16.922], [9.688, 6.465, 14.21], [3.967, 2.079, 15.221], [1.182, 7.594, 17.793], [8.123, 9.97, 20.217], [9.654, 10.864, 17.538], [10.229, 7.234, 16.976], [0.437, 2.838, 17.848], [4.102, 3.692, 15.574]]}, "run_times": ["melt and quench of 2 cells with the learned potential PET-MAD, 64 runs (176 atoms): 3,109 to 8,227 s each on 4 vCPUs (AMD EPYC, Intel Xeon).", "r²SCAN relaxation, 126 runs (176 atoms): 161 to 2,006 s each on 16 vCPUs (AMD EPYC, Intel Xeon).", "HSE06 single point, 3 runs (176 atoms): 823 to 1,023 s each on 16 vCPUs (AMD EPYC)."]}